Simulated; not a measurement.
{"formula": "La2Ir4GaSi3", "space_group": "P-4m2", "property": "Mössbauer parameters", "of": {"nucleus": "193Ir"}, "method": {"name": "r²SCAN", "program": "dft", "known_error": "These runs use's own PAW data, which differ from the ground state's."}, "notes": ["Spin–orbit coupling is left out, which can move the gradients at and beside Ir. In our tests it moved some heavy elements' by next to nothing, and Bi's in Bi₂Se₃ by over half."], "structure": {"cell": {"a": 4.204, "c": 10.094}, "sites": [["La", "2g", 0, 0.5, 0.2541], ["Ir", "1a", 0, 0, 0], ["Ir", "1b", 0.5, 0.5, 0], ["Ir", "2g", 0, 0.5, 0.6346], ["Ga", "1c", 0.5, 0.5, 0.5], ["Si", "1d", 0, 0, 0.5], ["Si", "2g", 0, 0.5, 0.8751]], "relaxed_in": "r²SCAN", "starting_structure": "a calculated one from the Alexandria database"}, "values": {"sites": {"Ir1": {"isomer_shift_mm_per_s": 0.01, "quadrupole_splitting_mm_per_s": 1.29, "Vzz_1e21_V_per_m2": 8.38, "asymmetry": 0, "Vzz_axis": "along c"}, "Ir2": {"isomer_shift_mm_per_s": 0.0, "quadrupole_splitting_mm_per_s": 1.33, "Vzz_1e21_V_per_m2": 8.63, "asymmetry": 0, "Vzz_axis": "along c"}, "Ir3": {"isomer_shift_mm_per_s": 1.21, "quadrupole_splitting_mm_per_s": 2.73, "Vzz_1e21_V_per_m2": 17.6, "asymmetry": 0.1, "Vzz_axis": "at right angles to c"}}, "mean_isomer_shift_mm_per_s": 0.61}, "ground_state": {"method": "r²SCAN", "program": "dft", "energy_above_hull_meV_per_atom": 21, "magnetic_order": "none"}, "notes_on_the_results": {"notes": ["The parameters are for atoms at rest. Velocities are for the γ ray of 73 keV. The splitting has the sign of eQVzz, for the ground level's tabulated quadrupole moment Q of +751 mb (Stone, IAEA, INDC(NDS)-0833, 2021). A site's number counts its element's sites in the structure's order.", "By Löwdin's projections in the DFT code, Ir1's d orbitals hold 8.08 electrons, and dxy + dx²−y² − (dxz + dyz)/2 − dz² is −0.23, with z along the axis of Vzz; Ir2's d orbitals hold 8.07 electrons, and dxy + dx²−y² − (dxz + dyz)/2 − dz² is −0.21, with z along the axis of Vzz; Ir3's d orbitals hold 8.12 electrons, and dxy + dx²−y² − (dxz + dyz)/2 − dz² is −0.03, with z along the axis of Vzz. These counts move charge from anions to cations, so they compare only between sites with like neighbours, and to about 0.03 electron. A positive imbalance makes Vzz more positive, but uneven p orbitals, which aren't counted, often outweigh it.", "The isomer shift is against Ir metal, from the density at the nucleus by a straight line that is fitted to the measured shifts of 7 sites. So few sites make the known error itself unsure, and five of them are complex ions, which we calculated in salts of our own choice."]}, "run_times": {"this_property": ["r²SCAN single point with electric field gradients (10 atoms, 2,250 k-points): 3.7 min on 4 vCPUs (Intel Xeon).", "r²SCAN single point with electric field gradients on a coarser k-mesh as a check (10 atoms, 1,024 k-points): 66 s on 4 vCPUs (Intel Xeon).", "r²SCAN single point (10 atoms, 486 k-points): 36 s on 4 vCPUs (AMD EPYC).", "Together these used 22 vCPU-minutes."]}}